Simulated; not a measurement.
{"formula": "LaAg(SeO4)2", "space_group": "P-1", "property": "spin–orbit splittings at the band edges", "method": {"name": "r²SCAN with spin–orbit coupling", "program": "dft", "known_error": "In our tests on 11 semiconductors with no atom heavier than tellurium, r²SCAN's split-off energies were typically 5% under the measured ones (in Carrier and Wei, arXiv:cond-mat/0403409), while its gaps are usually too narrow, and its spin splittings have had only one test against measurement (Sakano et al., arXiv:1205.3005)."}, "notes": ["The bands, and so the gap, were made self-consistent with spin–orbit coupling, with no atom moved.", "The crystal has an inversion, which with time reversal keeps every level twofold, so no band's spins are split.", "Coordinates of k are in the reciprocal axes of the conventional cell.", "The remaining notes are on the crystal's structure and ground state.", "r²SCAN puts Cu's and Ag's filled d levels too high, so such a compound's gap is typically 0.8 to 1.5 eV too narrow, and can close."], "structure": {"cell": {"a": 6.705, "b": 7.208, "c": 7.426, "alpha": 81.69, "beta": 82.12, "gamma": 89.16}, "sites": [["Ag", "2i", 0.0679, 0.1867, 0.2106], ["La", "2i", 0.3552, 0.6953, 0.304], ["Se", "2i", 0.1344, 0.3143, 0.715], ["Se", "2i", 0.4303, 0.7863, 0.7906], ["O", "2i", 0.0012, 0.8509, 0.345], ["O", "2i", 0.0325, 0.5183, 0.2562], ["O", "2i", 0.255, 0.241, 0.8897], ["O", "2i", 0.2833, 0.8052, 0.9831], ["O", "2i", 0.2867, 0.7879, 0.6271], ["O", "2i", 0.3209, 0.3883, 0.5492], ["O", "2i", 0.4061, 0.0394, 0.264], ["O", "2i", 0.4412, 0.4077, 0.1812]], "relaxed_in": "r²SCAN", "starting_structure": "a guess, made by putting other elements into another crystal's structure, and relaxing or resizing it with learned potentials"}, "values": {"r²SCAN_gap_without_the_coupling_eV": 2.88, "r²SCAN_gap_with_the_coupling_eV": 2.8, "valence_top_at": "near k = (0.46, −0.45, 0.07)", "conduction_bottom_at": "Γ", "valence_spin_splitting_meV": 0, "valence_spin_splitting_coefficient_α_eV_Å": 0, "conduction_spin_splitting_meV": 0, "conduction_spin_splitting_coefficient_α_eV_Å": 0}, "ground_state": {"method": "r²SCAN", "program": "dft", "energy_above_hull_meV_per_atom": 0, "magnetic_order": "none"}, "notes_on_the_results": {"notes": ["Without the coupling, neither edge is a threefold level that lies clear of the other bands, so no split-off energy is given."]}, "run_times": {"this_property": ["r²SCAN+SOC single point with band energies (24 atoms, 36 k-points, with a search for the band edges): 24 min on 16 vCPUs (AMD EPYC)."]}}